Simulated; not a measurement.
{"formula": "Sr2CaGe2N2", "space_group": "P2_1/m", "property": "plasma frequency and Fermi velocity", "method": {"name": "r²SCAN", "program": "The DFT code and BoltzTraP2 26.3.1", "known_error": "In our tests on 28 metals, its plasma frequencies missed the measured ones by 13% in the median and were mostly too high, most of all in the magnets Fe and FeSn, at 1.7 and 2.6 times the measured."}, "notes": ["BoltzTraP2 interpolated the bands from 511 irreducible k-points. The sums over the Fermi surface are at 300 K, without spin–orbit coupling. The plasma frequency is Drude's, unscreened. All electrons are taken to have one mean free path λ, which isn't calculated. Correlations that make electrons heavier are left out."], "caution": "Some of these results are doubtful; see the notes after them.", "structure": {"cell": {"a": 8.868, "b": 3.82, "c": 9.42, "beta": 110.7}, "sites": [["Sr", "2e", 0.1248, 0.25, 0.3508], ["Sr", "2e", 0.3184, 0.25, 0.946], ["Ca", "2e", 0.5109, 0.25, 0.6603], ["Ge", "2e", 0.7535, 0.25, 0.3504], ["Ge", "2e", 0.9156, 0.25, 0.9439], ["N", "2e", 0.5636, 0.25, 0.1802], ["N", "2e", 0.675, 0.25, 0.511]], "relaxed_in": "r²SCAN", "starting_structure": "a calculated one, made by putting other elements into a structure from the Materials Project or the Crystallography Open Database and relaxing it with the learned potential PET-OMat"}, "values": {"plasma_frequency_eV": 2.38, "rms_fermi_velocity_1e5_m_per_s": 5.68, "resistivity_times_mean_free_path_1e-16_ohm_m2": 49.4, "lowest_plasma_frequency_eV": 0.5, "highest_plasma_frequency_eV": 4.03, "resistivity_times_mean_free_path_along_best_axis_1e-16_ohm_m2": 17.2, "resistivity_times_mean_free_path_along_worst_axis_1e-16_ohm_m2": null}, "ground_state": {"method": "r²SCAN", "program": "dft", "energy_above_hull_meV_per_atom": 22, "magnetic_order": "none"}, "notes_on_the_results": {"notes": ["The plasma frequency is 4.03 eV along b, 0.67 at 15° from c and 0.50 at 15° from the normal to the bc plane, with a root mean square of 2.38. On their own k-mesh, these sums have 0.14 states per eV and atom at the Fermi level.", "The resistivity times λ is 17.2 × 10⁻¹⁶ Ω m² along b, 623 at 14° from c and 1100 at 14° from the normal to the bc plane, with a harmonic mean of 49.4. A product of over 999 isn't given as a value, since it is only rough, and the k-mesh's noise can make it far too low.", "Its free electrons move almost only along one direction. Such a metal often opens a gap by a Peierls distortion, which needs a larger cell or less symmetry than the relaxation allows."]}, "run_times": {"this_property": ["r²SCAN single point with band energies, 5 runs (14 atoms, 150 k-points): from 18 s (bands at 198 k-points) to 34 s (bands at 511 k-points) on 16 vCPUs (AMD EPYC), summing to 2.1 min.", "BoltzTraP2, band interpolation and Boltzmann transport, 3 runs (14 atoms, 4 bands): from 3 s (72 irreducible k-points) to 3 s (511 irreducible k-points) on 4 vCPUs (AMD EPYC), summing to 9 s.", "Together these used 34 vCPU-minutes."]}}